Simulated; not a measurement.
{"property": "migration barrier of a dopant or an impurity", "host": "Al2O3", "host_structure": "corundum", "guest": "Ge", "defect": "interstitial Ge", "charge": 0, "unpaired_electrons": 0, "choice_of_charge": "A rough first look in r²SCAN tried the charges +4, +2 and 0. This one was taken as the lowest of those over part of the gap. It needn't be the stable one at a given Fermi level.", "definition": "The highest point of the lowest path that was found on which the guest can travel without end in at least one direction, counted from the defect's lowest form (a form is a relaxed local minimum), at a fixed charge and spin. As for diffusion in equilibrium, the path needn't pass through that form, though a guest that starts there has to get out of it first. The guest may take a host atom's site while that atom stays beside it (within 3.3 Å for the lowest form, unless the path has a lower one, and about 4.7 Å on the way, or 0.3 Å more in the larger cell). It leaves out the energy to form the defect, and any trapping at others.", "method": "Plane-wave PAW DFT in our DFT code, on the host's r²SCAN lattice, with the supercell fixed and all atoms free. Forms were relaxed from many starts and joined by climbing-image elastic bands, in r²SCAN at 420 eV, in 80 sites with one mean-value k-point. The search then went on from its low forms and hops in 270 sites with the Γ point. In all it took 109 relaxations and 83 bands in r²SCAN. r²SCAN's barrier is from single points on the deciding structures, at 520 eV with one mean-value k-point. HSE06's adds to each of those the change from r²SCAN to HSE06 in the 80-site cell, where both relaxed the forms and the bands. HSE06 had no search of its own. The barrier has no spin polarisation. Single points at 420 eV, with the searches' k-points, then tested the lowest form and the highest saddle against r²SCAN's triplet and, if that lay under 2.5 eV above, against a start with opposite spins. Warnings about magnetism can come from those. There is no zero-point, thermal, spin–orbit or added dispersion term.", "known_errors": "Against measured barriers of interstitials, r²SCAN missed 13 in covalent semiconductors, mostly silicon, by 0.11 eV on average (at worst 0.75 too low); 5 of H, Li and He in TiO₂, SnO₂ and In₂O₃ by 0.42 eV on average (at worst 1.15 too low); and 10 loosely measured ones, most in nitrides, by 0.43 eV on average (at worst 1.15 too low). HSE06 did about as well. None was of a halogen or in HfO₂, ZrO₂ or Al₂O₃, and a measured barrier can include trapping or be along a harder direction. The search can miss a lower form or path. A second one, with other random starts and twice the effort, moved 3 of 97 barriers by over 0.1 eV. VASP, on the same structures, came within 0.02 eV of 18 r²SCAN barriers of closed-shell defects in hosts with a gap, on average, and 0.11 at worst.", "migration_barrier_eV": {"r2SCAN": 1.99, "HSE06": 1.92}, "r2SCAN_barrier_is_for_travel": "within the (0 0 1) plane", "directions": {"about": "These are r²SCAN's as relaxed, and those by extent count from form A. Directions and planes are in the conventional cell, and stand for their equivalents, which together may span more dimensions than one path does. All but the lowest had a lighter search, and so are upper bounds.", "r2SCAN_barriers_by_extent_of_travel_eV": {"within the (0 0 1) plane": 1.99, "in all three dimensions": 2.23}}, "path": {"about": "Structures and energies here are r²SCAN's as relaxed, before the final single points, and energies count from form A. A letter stands for all of a form's copies by symmetry, and a hop may be taken either way. Up to five of the lowest forms are listed, with those on the path. Other atoms than those named may lie well off their sites.", "forms": {"A": {"r2SCAN_energy_eV": 0.0, "is": "Ge between the sites. Nearest to the guest are 3 O at 1.95 to 1.96 Å and 2 Al at 2.21 Å."}, "B": {"r2SCAN_energy_eV": 0.76, "is": "Ge between the sites. Nearest to the guest are 3 O at 2.08 Å, 1 Al at 2.13 Å, 1 Al at 2.35 Å and 3 O at 2.49 Å."}, "C": {"r2SCAN_energy_eV": 1.29, "is": "Ge between the sites. Nearest to the guest are 3 O at 1.95 to 2.08 Å and 2 Al at 2.21 to 2.25 Å."}, "D": {"r2SCAN_energy_eV": 1.58, "is": "Ge between the sites, with a displaced Al atom 2.2 Å from it. Nearest to the guest are 2 O at 1.79 to 1.93 Å, 1 O at 2.16 Å and 2 Al at 2.18 to 2.21 Å."}, "E": {"r2SCAN_energy_eV": 1.68, "is": "Ge between the sites, with a displaced Al atom 2.2 Å from it. Nearest to the guest are 1 O at 1.79 Å, 2 O at 2.05 to 2.20 Å and 2 Al at 2.18 to 2.19 Å."}}, "hops": [{"hop": 1, "between": ["B", "C"], "largest_moves": "Ge by 1.1 Å", "r2SCAN_energies_along_it_eV": [0.76, 1.09, 1.76, 1.57, 1.37, 1.29]}, {"hop": 2, "between": ["C", "E"], "largest_moves": "Ge by 1.0 Å", "r2SCAN_energies_along_it_eV": [1.29, 1.51, 1.82, 1.75, 1.68]}, {"hop": 3, "between": ["E", "E"], "largest_moves": "Ge by 1.6 Å", "r2SCAN_energies_along_it_eV": [1.68, 1.84, 1.99, 1.9, 1.82, 1.68], "is_the_highest": true}], "a_sequence_of_hops_that_repeats": [1, 2, 3, 2, 1, 1, 2, 3, 2, 1], "at_the_highest_saddle": "Nearest to the guest are 2 O at 1.86 Å and 2 Al at 2.17 Å.", "r2SCAN_top_of_the_lowest_path_found_that_passes_through_A_as_relaxed_eV": 2.23}, "r2SCAN_as_relaxed_by_sites_in_the_supercell_eV": {"80": 1.96, "270": 1.99, "80, for the larger cell's form and saddle": 2.09}, "structures": {"about": "The cells are the host's r²SCAN ones. The atoms are those within 4.5 Å of the guest, in Å from it, as r²SCAN relaxed them. The saddle needn't lie beside the lowest form.", "space_group": "R-3c (167)", "conventional_cell_ang": [[4.759, 0.0, 0.0], [-2.379, 4.121, 0.0], [0.0, 0.0, 12.995]], "supercell_ang": [[-7.138, -12.364, 0.0], [-7.138, 12.364, 0.0], [0.0, -8.242, -12.995]], "lowest_form": ["Ge 0.00 0.00 0.00", "O -0.98 1.69 0.00", "O 1.95 0.00 0.00", "O -0.98 -1.69 0.00", "Al 0.00 0.00 2.21", "Al 0.00 0.00 -2.21", "O 0.99 1.47 -2.32", "O 0.78 1.59 2.32", "O -1.77 0.12 -2.32", "O 0.78 -1.59 -2.32", "O -1.77 -0.12 2.32", "O 0.99 -1.47 2.32", "Al -2.45 1.44 -0.88", "Al -0.02 2.84 0.88", "Al 2.47 1.40 -0.88", "Al 2.47 -1.40 0.88", "Al -2.45 -1.44 0.88", "Al -0.02 -2.84 -0.88", "O 1.65 2.85 0.00", "O -3.29 0.00 0.00", "O 1.65 -2.85 0.00", "O -1.70 2.68 -2.25", "O -1.47 2.81 2.26", "O 3.17 0.13 -2.25", "O 3.17 -0.13 2.26", "O -1.47 -2.81 -2.25", "O -1.70 -2.68 2.26", "Al -0.02 2.82 -3.04", "Al 2.45 1.39 3.04", "Al -2.43 1.43 3.04", "Al 2.45 -1.39 -3.04", "Al -2.43 -1.43 -3.04", "Al -0.02 -2.82 3.04", "O -0.95 4.22 0.02", "O -3.18 2.93 -0.02", "O 4.13 1.29 -0.02", "O 4.13 -1.29 0.02", "O -3.18 -2.93 0.02", "O -0.95 -4.22 -0.02"], "highest_saddle": ["Ge 0.00 0.00 0.00", "O 0.98 0.25 1.56", "O -0.98 -0.26 -1.56", "Al 0.35 2.09 -0.49", "Al -0.35 -2.09 0.49", "O -1.51 1.36 1.21", "O 1.51 -1.36 -1.21", "O -1.92 -1.61 1.15", "O 1.92 1.61 -1.15", "Al 0.06 1.38 2.52", "Al -0.06 -1.38 -2.52", "O 0.86 2.79 1.08", "O -0.86 -2.79 -1.08", "Al 2.42 0.01 -1.98", "Al -2.42 -0.01 1.98", "Al 2.56 -0.02 2.05", "Al -2.56 0.02 -2.05", "O -0.98 2.93 -1.16", "O 0.98 -2.93 1.16", "O 0.94 0.03 -3.30", "O -0.94 -0.03 3.30", "Al -2.37 2.70 0.27", "Al 2.37 -2.70 -0.27", "O 3.12 -1.50 1.09", "O -3.12 1.50 -1.09", "Al 2.59 2.79 0.30", "Al -2.59 -2.79 -0.30", "O 3.40 1.39 1.13", "O -3.40 -1.39 -1.13", "O 1.73 -1.32 3.36", "O -1.73 1.32 -3.36", "O 1.71 1.33 3.46", "O -1.71 -1.33 -3.46", "O 4.05 -0.10 -1.09", "O -4.05 0.10 1.09", "Al -0.03 1.38 -4.10", "Al 0.03 -1.38 4.10", "O 0.72 2.88 -3.25", "O -0.72 -2.88 3.25", "O -0.69 2.87 3.27", "O 0.69 -2.87 -3.27", "Al 2.40 -2.78 2.44", "Al -2.40 2.78 -2.44", "Al -2.44 -2.79 2.46", "Al 2.44 2.79 -2.46", "O 1.62 4.02 -1.10", "O -1.62 -4.02 1.10"]}, "warnings_in_any_run_including_those_set_aside": {"cutoff_below_recommended": "The cutoff of 420 eV is below the recommended 500 eV.", "neb_end_point": "The first end point is at least 0.160 eV higher than another geometry on the same side of the energy maximum, so the barrier from this end point is underestimated."}, "run_times": ["a first look at one charge, with several r²SCAN relaxations side by side, in our DFT code (81 atoms): 86 s on 16 vCPUs (AMD EPYC).", "a stretch of the search, which is many r²SCAN relaxations and elastic bands, in our DFT code, 2 runs (81 to 271 atoms): 3,460 to 4,956 s each on 16 vCPUs (AMD EPYC).", "r²SCAN single point, in our DFT code, 2 runs (81 atoms): 10 to 11 s each on 16 vCPUs (AMD EPYC).", "r²SCAN single point, at the higher cutoff and on the finer mesh, in our DFT code, 5 runs (271 atoms): 44 to 57 s each on 16 vCPUs (AMD EPYC).", "relaxations in r²SCAN and then in HSE06, in our DFT code (81 atoms): 43 s on 16 vCPUs (AMD EPYC).", "elastic bands in r²SCAN and then in HSE06, with their ends' relaxations, in our DFT code, 4 runs (81 atoms): 197 to 259 s each on 16 vCPUs (AMD EPYC).", "HSE06 single point, in our DFT code (81 atoms): 26 s on 16 vCPUs (AMD EPYC).", "r²SCAN single points that test a closed shell against spin-polarised states, in our DFT code, 3 runs (81 to 271 atoms): 30 to 103 s each on 16 vCPUs (AMD EPYC)."]}